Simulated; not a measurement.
{"formula": "Rb2BaSnSb2", "space_group": "Pmc2_1", "property": "orbital make-up of the electronic states", "method": {"name": "r²SCAN+rVV10, with Löwdin's projections of the states", "program": "our DFT code", "known_error": "In our tests on 61 crystals, our DFT code and VASP agreed within 0.05 eV on a centre and 1 point on a share nine times in ten, but another choice of orbitals often changes a share by 10 to 60% of itself, and typically moves a centre by 0.1 eV, or by 0.3 for an early metal's d and 0.7 for a metal's p."}, "notes": ["Our DFT code projects the states on free atoms' orbitals, made orthogonal by Löwdin's method, and our own script averages over energy, so counts and shares are approximate.", "A shell's centre is the mean energy of the middle 80% of its filled states, over all its element's atoms, and its marks are the means around their 10% and 90% points. Its count includes its share of the bonds, so a formally empty shell has one too.", "Energies are from the valence-band top, and states are counted down to −17 eV. A shell may have gaps between its marks, so its centre is a mean and needn't be a level. Weight in a distant band can pull a mark far out, and the centre too.", "The shares of the highest filled and the lowest empty state are means over any states that are degenerate with them. Those within 0.3 eV can differ, since a flatter band nearby can outweigh that state.", "The rest of the states lies in shells that aren't named, such as most elements' outer s, or in no orbital, as between the atoms. Most metals' empty p shells aren't projected on, so their neighbours' counts and shares take in part of that weight.", "The empty d shell of Ba is projected on for the shares, and not for the counts.", "The d shell of Ba is wide enough to take in part of the neighbours' states, so its weight in the filled states can be too high.", "These states are calculated without spin–orbit coupling, which would split Ba 5p, Rb 4p, Sb 5p and Sn 5p.", "The remaining notes are on the crystal's structure and ground state.", "With spin–orbit coupling a gap in r²SCAN+rVV10 is usually too narrow, so it needn't be nearer the real one than the gap without."], "caution": "The crystal's structure or ground state is in some doubt; see the notes after the results.", "structure": {"cell": {"a": 4.697, "b": 10.039, "c": 10.033}, "sites": [["Rb", "2a", 0, 0.1951, 0], ["Rb", "2b", 0.5, 0.0857, 0.3205], ["Ba", "2a", 0, 0.4438, 0.4331], ["Sn", "2b", 0.5, 0.2901, 0.7339], ["Sb", "2a", 0, 0.1506, 0.6048], ["Sb", "2b", 0.5, 0.4327, 0.161]], "relaxed_in": "r²SCAN+rVV10", "starting_structure": "a calculated one from the Alexandria database"}, "values": {"filled_shells": {"Rb 4p": {"electrons_per_atom": 6.0, "centre_eV": -12.73, "lower_mark_eV": -12.9, "upper_mark_eV": -12.6}, "Ba 5p": {"electrons_per_atom": 6.0, "centre_eV": -13.75, "lower_mark_eV": -13.9, "upper_mark_eV": -13.4}, "Sn 5s": {"electrons_per_atom": 1.7, "centre_eV": -7.03, "lower_mark_eV": -9.7, "upper_mark_eV": -3.1}, "Sn 5p": {"electrons_per_atom": 2.7, "centre_eV": null, "lower_mark_eV": null, "upper_mark_eV": -0.9}, "Sb 5s": {"electrons_per_atom": 1.7, "centre_eV": -8.62, "lower_mark_eV": -9.7, "upper_mark_eV": -5.9}, "Sb 5p": {"electrons_per_atom": 4.3, "centre_eV": -1.67, "lower_mark_eV": -3.8, "upper_mark_eV": -0.6}}, "shares_within_0.3_eV_of_the_valence_band_top_percent": {"Sb 5p": 63, "Sn 5p": 15, "Ba 5d": 7, "Sn 5s": 6, "Sb 5s": 1, "the rest": 8}, "shares_within_0.3_eV_of_the_conduction_band_bottom_percent": {"Sn 5p": 39, "Sb 5p": 16, "Ba 5d": 11, "Sn 5s": 8, "Sb 5s": 7, "the rest": 19}, "shares_of_the_highest_filled_state_percent": {"Sb 5p": 57, "Sn 5p": 22, "Sn 5s": 8, "Ba 5d": 4, "Sb 5s": 1, "the rest": 9}, "shares_of_the_lowest_empty_state_percent": {"Sn 5p": 43, "Sb 5p": 11, "Ba 5d": 9, "Sn 5s": 9, "Sb 5s": 8, "the rest": 20}}, "ground_state": {"method": "r²SCAN+rVV10", "program": "our DFT code", "energy_above_hull_meV_per_atom": 21, "magnetic_order": "none"}, "notes_on_the_results": {"notes": ["Part of Sn 5p lies far down, among the s bands, which pull its lower mark down to −7.5 eV, and can pull its centre too, which comes out at −2.59 eV, so neither is given as a value.", "The highest energy at which Rb 4p holds most of the states is −12.56 eV, and the next band begins 2.50 eV above that. The highest energy at which Ba 5p holds most of the states is −13.56 eV, and the next band begins 0.55 eV above that.", "The remaining notes are on the crystal's structure and ground state.", "In r²SCAN+rVV10, a gap as narrow as this crystal's is often half the real one, or less."]}, "run_times": {"this_property": ["Our DFT code, r²SCAN+rVV10 single point with density of states, 2 runs (12 atoms, 54 k-points, 432-point k-mesh for the density of states): 2.0 to 2.4 min each on 16 vCPUs (Intel Xeon).", "Of these, the runs added for the analysis of the shells (methods run: r²SCAN+rVV10) used 32 vCPU-minutes.", "Of these, the runs added for the analysis of the band edges (methods run: r²SCAN+rVV10) used 39 vCPU-minutes.", "A calculation may also rest on runs that weren't added for it."]}}